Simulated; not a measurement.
{"formula": "VB", "space_group": "Cmcm", "property": "surface energy and work function", "of": {"face": "(1 1 0)", "termination": "V, with B at 0.82 Å beneath it as cut"}, "method": {"name": "r²SCAN on a slab", "program": "dft", "known_error": "In our r²SCAN tests, work functions were 0.2 eV too low on average and up to 0.7 (37 faces of 16 crystals), and five elements' mean surface energies within 21% of measurement; compounds' are untested."}, "notes": ["The surface stress is rough: in our test on one face of a metal, it went from 0.8 to 1.9 N/m with the mesh and the thickness.", "The cut breaks 47.4 V–B (2.22 to 2.26 Å) and 47.4 V–V (2.68 to 3.03 Å) bonds per nm², for the two new faces together.", "The slab is bare and stoichiometric. A learned potential (PET-OMat) chose its cut and starting positions, from which r²SCAN relaxed it. A reconstruction may have been missed, and no other thickness was tried."], "values": {"surface_energy_J_per_m2": 4.84, "work_function_eV": 2.99, "tensile_surface_stress_averaged_over_directions_N_per_m": 0.6, "outer_atoms_move_out_from_slab_middle_A": {"V": -0.19}}, "structure": {"cell": {"a": 3.031, "b": 8.004, "c": 2.957}, "sites": [["V", "4c", 0, 0.1476, 0.25], ["B", "4c", 0, 0.4373, 0.25]], "relaxed_in": "r²SCAN", "starting_structure": "a measured one from the Crystallography Open Database", "slab": {"atoms": 24, "thickness_A": 17.0, "surface_cell": {"a": 2.96, "b": 4.28, "gamma": 90.0}}}, "ground_state": {"method": "r²SCAN", "program": "dft", "energy_above_hull_meV_per_atom": 0, "magnetic_order": "none"}, "run_times": {"this_property": ["The learned potential PET-OMat, first guess at the structure, which DFT may not use (4 atoms): 10 s on 4 vCPUs (AMD EPYC).", "The learned potential PET-OMat, screening and relaxations of candidate slabs, 4 runs (at most 112 atoms): from 22 s (1 face) to 1.7 min (12 faces) on 16 vCPUs (AMD EPYC), summing to 2.9 min.", "r²SCAN relaxation in a fixed cell, 3 runs (cell with vacuum): from 16 s (16 atoms, 156 k-points, 4 steps) to 42 s (24 atoms, 117 k-points, 5 steps) on 16 vCPUs (AMD EPYC), summing to 97 s.", "r²SCAN single point, 3 runs (cell with vacuum): from 11 s (16 atoms, 342 k-points) to 22 s (24 atoms, 247 k-points) on 16 vCPUs (AMD EPYC), summing to 51 s.", "r²SCAN single point, 3 runs (4 atoms): from 16 s (7,128 k-points) to 29 s (5,681 k-points) on 4 vCPUs, summing to 68 s.", "Together these used 91 vCPU-minutes.", "These runs were for 3 cuts of its faces together."]}}